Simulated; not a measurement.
{"formula": "AgNiO2", "space_group": "P6_3/mmc", "property": "surface energy and work function", "of": {"face": "(0 0 0 1)", "terminations": ["Ag, with O at 2.08 Å beneath it as cut", "O, with Ni at 0.97 Å beneath it as cut"]}, "method": {"name": "r²SCAN on a slab", "program": "dft", "known_error": "In our r²SCAN tests on four faces of Fe and Ni, work functions were 0.25 to 1.0 eV too low, and Fe's mean surface energy matched measurement; other magnets' are untested."}, "notes": ["The slab was started in the crystal's magnetic order, and no other was tried at the face.", "The surface stress is rough: in our test on one face of a metal, it went from 0.8 to 1.9 N/m with the mesh and the thickness.", "The moments are sizes, for each element's outermost atoms, however deep those lie. Each is within a sphere whose radius is about 0.4 of its atom's shortest bond, so a change in that bond at the face changes the value by that alone.", "The cut breaks 13.5 Ag–O (2.08 Å) bonds per nm², for the two new faces together.", "The slab's two sides differ, so its energy and stress are their means, and any pair of numbers is in the order of the terminations.", "The slab's atoms weren't shaken in DFT, so any distortion that orders the orbitals at the face may have been missed. In our tests with a U on six faces whose ions have a choice of orbitals, shaking lowered two surface energies, by 12 and 23%.", "The slab is bare and stoichiometric. A learned potential (PET-OMat) chose its cut and starting positions, from which r²SCAN relaxed it, with its middle held. A reconstruction may have been missed, and no other thickness was tried.", "The remaining notes are on the crystal's structure and ground state.", "Without a U, r²SCAN can turn an insulating oxide or halide with moments into a metal.", "r²SCAN can give a metal moments that are too large, or that the real one lacks, and can choose the wrong order."], "caution": "Some of these results are doubtful; see the notes after them.", "values": {"mean_surface_energy_J_per_m2": 1.33, "work_function_eV": [5.01, 7.59], "mean_tensile_surface_stress_averaged_over_directions_N_per_m": 3.4, "outer_atoms_move_out_from_slab_middle_A": [{"Ag": -0.16}, {"O": -0.1}], "moment_within_spheres_of_topmost_atoms_μB": [{"Ni": 0.99}, {"Ni": 0.52}], "their_moment_within_spheres_in_the_crystal_μB": [{"Ni": 0.98}, {"Ni": 0.98}]}, "structure": {"cell": {"a": 2.924, "c": 12.223}, "sites": [["Ag", "2c", "1/3", "2/3", 0.25], ["Ni", "2a", 0, 0, 0], ["O", "4f", "1/3", "2/3", 0.0797]], "relaxed_in": "r²SCAN", "starting_structure": "a calculated one from the Materials Project", "slab": {"atoms": 16, "thickness_A": 12.2, "surface_cell": {"a": 2.92, "b": 5.06, "gamma": 90.0}}}, "ground_state": {"method": "r²SCAN", "program": "dft", "energy_above_hull_meV_per_atom": 0, "magnetic_order": "ferromagnetic"}, "notes_on_the_results": {"notes": ["Relaxing moves Ag atoms by up to 1.7 Å, so the values are of a face that has rearranged, and may no longer end as it was cut.", "In r²SCAN+U (U = 2.4 eV on Ni) the crystal is a metal. Here it's relaxed and cut without the U, which our slabs keep only for closed shells, or for magnets with a clear gap. The slab's d or f electrons may still have settled in other orbitals than the crystal's, which isn't checked directly.", "Another cut of this face gives 1.57 J/m².", "The remaining notes are on the crystal's structure and ground state.", "The Ni ions lie on a symmetry axis and, by a rough count from the net moment, may have their d level partly filled, and no run started from a Jahn–Teller distortion that alternates from ion to ion. So r²SCAN could have missed a gap that needs such a distortion, or an order of the orbitals or charges."]}, "run_times": {"this_property": ["The learned potential PET-OMat, first guess at the structure, which DFT may not use (8 atoms): 10 s on 4 vCPUs (Intel Xeon).", "The learned potential PET-OMat, screening and relaxations of candidate slabs, 3 runs (at most 96 atoms): from 40 s (1 face) to 4.0 min (13 faces) on 16 vCPUs (AMD EPYC), summing to 6.4 min.", "r²SCAN relaxation in a fixed cell, 5 runs (spin-polarised, cell with vacuum): from 35 s (16 atoms, 104 k-points, 7 steps) to 8.8 min (80 atoms, 21 k-points, 10 steps) on 16 vCPUs (AMD EPYC), summing to 14 min.", "r²SCAN single point, 9 runs (spin-polarised): from 49 s (16 atoms, 209 k-points, cell with vacuum) to 5.8 min (80 atoms, 50 k-points, cell with vacuum) on 16 vCPUs, summing to 17 min.", "Together these used 9.9 vCPU-hours.", "These runs were for 5 cuts of its faces together."]}}